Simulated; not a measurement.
{"material": "amorphous Ga₀.₈Ta₀.₂O₁.₇ on monolayer WS₂", "family": "amorphous insulators on monolayer channels", "design": {"channel": "WS2", "host": "Ga", "guest": "Ta", "share": 0.2, "nitrogen": 0}, "what": "one periodic stack of amorphous Ga₀.₈Ta₀.₂O₁.₇ and monolayer WS₂, with two interfaces", "formula": "Ga37Ta9W12H8O82S24", "method": "A stack is periodic, with one perfect trigonal prismatic sheet of 12 formula units between the two faces of a film of the insulator. The film was melted and quenched alone by the learned potential PET-MAD, with every mass set to 25 u, and four hydrogens on each face, which extra anions balance (two H₂O in an oxide). Restraints kept it within 21 Å, the anions apart, and each hydrogen on an anion near its face. That potential, with D3's dispersion, laid the sheet on the film and set the stack's height. Then r²SCAN+rVV10 relaxed its atoms for up to about eight steps at Γ, and r²SCAN at one other k-point lined up the sheet and the film's middle by the potentials at their atoms. The insulator's edges are medians over 6 cells of the glass alone, which PET-MAD quenched and r²SCAN relaxed. They are from PBE0 with 1/ε∞ of exact exchange, in one snapshot of PET-MAD's zero-point and 300 K vibrations. The sheet is cut from the 2H crystal, as r²SCAN+rVV10 relaxes that. Its edges are the free sheet's in HSE06, each moved as spin–orbit coupling moves r²SCAN's. The code is our DFT code, but for the crystal, the spin–orbit shifts and the glass's ε∞, which are VASP's.", "check_against_measurements": {"summary": "This method failed its check, against 20 barriers for holes by photoemission on MoS₂ and WS₂ of one or more layers. A change of insulator was 1.31 eV off (root mean square), where 0.5 was allowed and predicting no change gives 1.28. The values were 1.0 eV off, and the worst, one each of TiO₂ and ZnO, 2.5 eV. Three changes of channel on silica were 0.95 eV off, against 0.57. Six conduction edges by internal photoemission were from 0.4 eV too low to 1.4 eV too high. These figures are from before hydrogen was tethered to the anions in the melt. The channel's gap, which the barrier for electrons subtracts, is unchecked, as are the density, the permittivity and the bonds.", "properties": {}}, "caveats": ["The barriers rest on the dipoles of the film's faces, which the potential and the assumed amount of hydrogen set, and the standard errors leave that out. The potential feels no long-range field, and nothing keeps a film unpolarised. So a stack's barriers are for the film's middle, between faces whose own can differ by 2 eV. An insulator that is grown on a sheet may meet it quite differently, and its screening of the sheet's gap isn't included.", "A stack has a gap if r²SCAN gives it over 0.3 eV at its one k-point. The others are averaged in, and the mean is unsound if they are the majority.", "By our own rule, a cell is partly crystallised if its cations' strongest Bragg peak is over half a perfect crystal's. Glassy ones have 0.15 to 0.4 of it, and some lie between.", "The hybrid's gaps of these glasses can miss those of real films by about 2 eV either way. Silica's is 9.9 eV against a measured 8.9 (Afanas'ev and Stesmans, 2000).", "The quick quench leaves defects in some films, such as molecules of water, or silicon with under four anions."], "this_stack": {"electron_barrier_ev": -0.383, "hole_barrier_ev": 3.773, "r2scan_gap_at_one_k_point_ev": 1.533}, "mean_of_all_stacks": {"electron_barrier_ev": 0.358, "hole_barrier_ev": 3.028, "percent_with_a_gap": 100.0}, "partly_crystallised": false, "strongest_bragg_peak_of_the_cations": 0.222, "closest_pair_across_without_hydrogen": {"atoms": "S–O", "angstrom": 2.84}, "hydrogens_on_no_anion": 0, "oxygens_with_two_or_more_hydrogens": 0, "quench_ps": 15.0, "structure_from_learned_potential": {"lattice_angstrom": [[10.97, 0.0, 0.0], [-5.485, 9.5, 0.0], [0.0, 0.0, 25.852]], "sites_fractional": [["W", 0.1732, 0.6628, 0.0592], ["S", 0.8406, 0.3296, 0.9995], ["S", 0.8388, 0.3299, 0.1197], ["W", 0.3395, 0.996, 0.0592], ["S", 0.0072, 0.6632, 0.9986], ["S", 0.0065, 0.6629, 0.1194], ["W", 0.1717, 0.1618, 0.0589], ["S", 0.8394, 0.8297, 0.9987], ["S", 0.8384, 0.828, 0.1196], ["W", 0.3391, 0.4956, 0.0589], ["S", 0.0047, 0.1627, 0.9991], ["S", 0.0059, 0.1624, 0.12], ["W", 0.5059, 0.8298, 0.059], ["S", 0.172, 0.4952, 0.9991], ["S", 0.1739, 0.4966, 0.12], ["W", 0.5054, 0.3286, 0.0585], ["S", 0.173, 0.9957, 0.9986], ["S", 0.1731, 0.9962, 0.1195], ["W", 0.6727, 0.6628, 0.0588], ["S", 0.3385, 0.3289, 0.9982], ["S", 0.3388, 0.3284, 0.1186], ["W", 0.8389, 0.9955, 0.0595], ["S", 0.5057, 0.6625, 0.9983], ["S", 0.506, 0.6633, 0.1186], ["W", 0.6725, 0.1622, 0.0594], ["S", 0.3392, 0.8293, 0.9987], ["S", 0.3396, 0.83, 0.1197], ["W", 0.8409, 0.4966, 0.0588], ["S", 0.5064, 0.1621, 0.9985], ["S", 0.5062, 0.1643, 0.1193], ["W", 0.0061, 0.8294, 0.0591], ["S", 0.6732, 0.4958, 0.9983], ["S", 0.6738, 0.4954, 0.1181], ["W", 0.0063, 0.3293, 0.0598], ["S", 0.6732, 0.9958, 0.9992], ["S", 0.6722, 0.9961, 0.1199], ["Ga", 0.0312, 0.5636, 0.604], ["O", 0.0647, 0.3881, 0.3465], ["O", 0.5147, 0.496, 0.201], ["O", 0.4877, 0.6814, 0.374], ["O", 0.5479, 0.1189, 0.4391], ["O", 0.1012, 0.1377, 0.3627], ["O", 0.7357, 0.6865, 0.5735], ["Ga", 0.4756, 0.9906, 0.4943], ["Ga", 0.3109, 0.3347, 0.8042], ["O", 0.0907, 0.694, 0.3018], ["Ga", 0.5572, 0.1854, 0.2865], ["Ga", 0.0918, 0.4629, 0.8285], ["Ga", 0.1681, 0.3297, 0.3879], ["O", 0.9977, 0.8357, 0.4785], ["O", 0.8152, 0.7492, 0.3794], ["O", 0.9197, 0.8466, 0.6684], ["O", 0.3024, 0.581, 0.6923], ["O", 0.4045, 0.7471, 0.6021], ["Ta", 0.9196, 0.5395, 0.279], ["Ga", 0.0387, 0.028, 0.6834], ["Ga", 0.2225, 0.7764, 0.352], ["O", 0.9652, 0.4767, 0.5284], ["O", 0.448, 0.5516, 0.5573], ["O", 0.3249, 0.4441, 0.4353], ["Ga", 0.1236, 0.5345, 0.7126], ["O", 0.3935, 0.468, 0.8543], ["O", 0.2292, 0.1133, 0.6579], ["O", 0.0593, 0.6308, 0.6728], ["Ga", 0.7906, 0.4319, 0.78], ["Ta", 0.346, 0.5498, 0.6204], ["O", 0.9886, 0.4416, 0.2431], ["O", 0.1547, 0.6078, 0.7784], ["Ga", 0.6726, 0.7711, 0.4], ["O", 0.0079, 0.3407, 0.7137], ["O", 0.7364, 0.1537, 0.6231], ["O", 0.8206, 0.0808, 0.7103], ["O", 0.5703, 0.5374, 0.308], ["O", 0.4083, 0.8965, 0.3438], ["O", 0.3179, 0.383, 0.341], ["Ga", 0.1675, 0.9952, 0.4895], ["Ga", 0.1564, 0.9836, 0.7924], ["O", 0.6697, 0.784, 0.7366], ["O", 0.5817, 0.0474, 0.7929], ["O", 0.0946, 0.2339, 0.2643], ["Ga", 0.1241, 0.411, 0.2747], ["O", 0.6393, 0.2555, 0.5275], ["O", 0.5683, 0.996, 0.5508], ["Ta", 0.3624, 0.6468, 0.4426], ["Ga", 0.9521, 0.7102, 0.7077], ["O", 0.9089, 0.2172, 0.5435], ["Ga", 0.1871, 0.1967, 0.5951], ["O", 0.0016, 0.6317, 0.4323], ["O", 0.5316, 0.6287, 0.6579], ["Ta", 0.6582, 0.9471, 0.7529], ["O", 0.2545, 0.1468, 0.445], ["Ga", 0.3107, 0.7744, 0.798], ["O", 0.157, 0.8954, 0.3813], ["O", 0.5717, 0.3808, 0.4062], ["O", 0.0654, 0.7273, 0.568], ["Ta", 0.6107, 0.5888, 0.5224], ["O", 0.8144, 0.3506, 0.4372], ["O", 0.2478, 0.5833, 0.4984], ["O", 0.4128, 0.4245, 0.7416], ["Ta", 0.5702, 0.0075, 0.3837], ["O", 0.1884, 0.2909, 0.5317], ["O", 0.299, 0.5669, 0.2684], ["O", 0.4536, 0.8491, 0.4475], ["O", 0.6342, 0.2947, 0.8169], ["O", 0.3082, 0.1657, 0.8121], ["O", 0.5865, 0.6923, 0.4669], ["O", 0.0758, 0.0943, 0.7488], ["Ga", 0.0859, 0.3926, 0.5202], ["O", 0.2915, 0.9301, 0.508], ["O", 0.3102, 0.9363, 0.8063], ["O", 0.4759, 0.0622, 0.2354], ["O", 0.1382, 0.8865, 0.7254], ["O", 0.8996, 0.3684, 0.818], ["O", 0.7069, 0.8989, 0.614], ["O", 0.4034, 0.1806, 0.3325], ["Ta", 0.9874, 0.46, 0.4021], ["O", 0.0555, 0.3529, 0.4429], ["Ga", 0.3213, 0.32, 0.4833], ["O", 0.8753, 0.4682, 0.3472], ["O", 0.6761, 0.3695, 0.2703], ["Ga", 0.8498, 0.0799, 0.5954], ["Ga", 0.7295, 0.7337, 0.6455], ["Ga", 0.6447, 0.5123, 0.2464], ["O", 0.3531, 0.9485, 0.6279], ["Ga", 0.4787, 0.6257, 0.7302], ["Ga", 0.972, 0.7807, 0.4093], ["Ga", 0.4821, 0.3732, 0.3476], ["O", 0.656, 0.1477, 0.3358], ["O", 0.8178, 0.0774, 0.8052], ["Ga", 0.7377, 0.1847, 0.8349], ["O", 0.174, 0.0414, 0.5587], ["Ga", 0.2987, 0.0015, 0.6875], ["O", 0.2971, 0.3585, 0.6347], ["Ga", 0.9814, 0.1879, 0.7658], ["O", 0.7025, 0.9517, 0.3935], ["O", 0.4289, 0.1558, 0.7226], ["O", 0.0121, 0.1243, 0.6274], ["Ta", 0.5411, 0.9258, 0.619], ["O", 0.2095, 0.5825, 0.8774], ["Ga", 0.7957, 0.2925, 0.5629], ["Ga", 0.3977, 0.3, 0.6852], ["O", 0.5283, 0.3337, 0.6361], ["Ga", 0.703, 0.4194, 0.6591], ["Ga", 0.963, 0.6436, 0.5052], ["Ga", 0.2424, 0.09, 0.3726], ["Ga", 0.4174, 0.57, 0.3162], ["O", 0.7699, 0.5998, 0.6759], ["Ga", 0.2237, 0.9034, 0.5767], ["O", 0.5484, 0.946, 0.6932], ["O", 0.0136, 0.8787, 0.8345], ["Ga", 0.4649, 0.1349, 0.7922], ["O", 0.5023, 0.383, 0.5035], ["O", 0.1331, 0.3253, 0.8062], ["O", 0.7182, 0.1535, 0.9032], ["O", 0.8368, 0.6255, 0.2412], ["O", 0.1524, 0.4888, 0.5976], ["Ga", 0.8278, 0.2445, 0.6849], ["Ta", 0.6522, 0.3449, 0.4639], ["O", 0.4617, 0.7614, 0.7774], ["O", 0.2161, 0.6311, 0.3947], ["O", 0.8938, 0.6182, 0.7706], ["O", 0.7621, 0.5439, 0.4917], ["O", 0.7441, 0.3354, 0.715], ["O", 0.845, 0.4206, 0.617], ["H", 0.0868, 0.152, 0.3254], ["H", 0.4231, 0.9686, 0.2492], ["H", 0.4412, 0.5069, 0.2173], ["H", 0.0337, 0.1874, 0.2353], ["H", 0.704, 0.225, 0.9187], ["H", 0.486, 0.4861, 0.8635], ["H", 0.9605, 0.7846, 0.82], ["H", 0.2798, 0.5542, 0.8832]]}, "structure_after_r2scan": {"lattice_angstrom": [[10.97, 0.0, 0.0], [-5.485, 9.5, 0.0], [0.0, 0.0, 25.852]], "sites_fractional": [["W", 0.1685, 0.6597, 0.055], ["S", 0.8361, 0.3269, 0.9947], ["S", 0.835, 0.3265, 0.1161], ["W", 0.3349, 0.993, 0.055], ["S", 0.0022, 0.6598, 0.9942], ["S", 0.0023, 0.6597, 0.1159], ["W", 0.1682, 0.1593, 0.0547], ["S", 0.8351, 0.8265, 0.9945], ["S", 0.8349, 0.8253, 0.1161], ["W", 0.3349, 0.4926, 0.0549], ["S", 0.0005, 0.1591, 0.9946], ["S", 0.0021, 0.1596, 0.116], ["W", 0.5014, 0.8265, 0.0551], ["S", 0.1679, 0.4924, 0.9944], ["S", 0.169, 0.4933, 0.116], ["W", 0.5013, 0.3264, 0.0548], ["S", 0.168, 0.9924, 0.9941], ["S", 0.1685, 0.9931, 0.1157], ["W", 0.6683, 0.6597, 0.0551], ["S", 0.3347, 0.3261, 0.9939], ["S", 0.3341, 0.3252, 0.1153], ["W", 0.8346, 0.9922, 0.0556], ["S", 0.5016, 0.6597, 0.9941], ["S", 0.5013, 0.6605, 0.1151], ["W", 0.6688, 0.1596, 0.0552], ["S", 0.335, 0.8264, 0.9942], ["S", 0.3348, 0.8266, 0.1158], ["W", 0.8361, 0.4932, 0.055], ["S", 0.5018, 0.1597, 0.9944], ["S", 0.5016, 0.1604, 0.1155], ["W", 0.0018, 0.8261, 0.0551], ["S", 0.6689, 0.4933, 0.9942], ["S", 0.6695, 0.4925, 0.115], ["W", 0.0018, 0.3264, 0.0554], ["S", 0.6686, 0.9918, 0.9952], ["S", 0.6678, 0.9927, 0.1162], ["Ga", 0.0247, 0.5596, 0.6032], ["O", 0.087, 0.4025, 0.3477], ["O", 0.5095, 0.4977, 0.201], ["O", 0.4932, 0.692, 0.3798], ["O", 0.5484, 0.1292, 0.4359], ["O", 0.1094, 0.1497, 0.3647], ["O", 0.7301, 0.6827, 0.579], ["Ga", 0.4949, 0.0214, 0.4974], ["Ga", 0.3079, 0.3284, 0.8051], ["O", 0.1004, 0.718, 0.3072], ["Ga", 0.5265, 0.1579, 0.2894], ["Ga", 0.0947, 0.4685, 0.8257], ["Ga", 0.1894, 0.3436, 0.3886], ["O", 0.0038, 0.8376, 0.4815], ["O", 0.8185, 0.7565, 0.3839], ["O", 0.9192, 0.8438, 0.6709], ["O", 0.297, 0.5745, 0.6922], ["O", 0.4002, 0.7406, 0.6022], ["Ta", 0.9465, 0.5572, 0.2813], ["Ga", 0.0349, 0.0265, 0.6852], ["Ga", 0.2303, 0.7872, 0.3587], ["O", 0.9659, 0.476, 0.5281], ["O", 0.4443, 0.5427, 0.5571], ["O", 0.333, 0.4554, 0.4384], ["Ga", 0.1184, 0.5301, 0.7109], ["O", 0.3925, 0.4718, 0.8517], ["O", 0.225, 0.1067, 0.6597], ["O", 0.0486, 0.6234, 0.6723], ["Ga", 0.7903, 0.4315, 0.7816], ["Ta", 0.3418, 0.5422, 0.6201], ["O", 0.0175, 0.4639, 0.2454], ["O", 0.1491, 0.608, 0.7752], ["Ga", 0.6781, 0.7809, 0.4051], ["O", 0.0039, 0.3352, 0.7151], ["O", 0.7359, 0.1573, 0.6247], ["O", 0.8159, 0.0716, 0.7102], ["O", 0.5942, 0.5688, 0.3088], ["O", 0.4126, 0.8993, 0.3452], ["O", 0.3429, 0.3923, 0.3429], ["Ga", 0.1732, 0.0001, 0.4912], ["Ga", 0.1577, 0.9729, 0.7956], ["O", 0.6655, 0.7785, 0.7311], ["O", 0.5765, 0.0396, 0.7921], ["O", 0.1164, 0.2471, 0.2657], ["Ga", 0.1478, 0.4243, 0.2763], ["O", 0.6314, 0.2363, 0.5228], ["O", 0.5735, 0.9882, 0.5521], ["Ta", 0.3712, 0.6611, 0.448], ["Ga", 0.9487, 0.7062, 0.7099], ["O", 0.9042, 0.2155, 0.5449], ["Ga", 0.1813, 0.1915, 0.5962], ["O", 0.0015, 0.6329, 0.4321], ["O", 0.5223, 0.6173, 0.6579], ["Ta", 0.6527, 0.9414, 0.7529], ["O", 0.2581, 0.1549, 0.4484], ["Ga", 0.3088, 0.761, 0.8056], ["O", 0.1622, 0.9028, 0.3879], ["O", 0.5862, 0.3887, 0.4026], ["O", 0.0707, 0.7275, 0.5677], ["Ta", 0.6158, 0.5912, 0.5253], ["O", 0.8206, 0.3584, 0.4375], ["O", 0.2484, 0.586, 0.5013], ["O", 0.4058, 0.4161, 0.742], ["Ta", 0.5748, 0.0114, 0.385], ["O", 0.186, 0.2902, 0.533], ["O", 0.3175, 0.5847, 0.2738], ["O", 0.4587, 0.8628, 0.451], ["O", 0.6328, 0.288, 0.816], ["O", 0.3056, 0.1595, 0.8141], ["O", 0.5925, 0.7028, 0.4724], ["O", 0.0769, 0.0959, 0.7499], ["Ga", 0.0829, 0.3903, 0.5207], ["O", 0.306, 0.9477, 0.5106], ["O", 0.3081, 0.9267, 0.8098], ["O", 0.4686, 0.0499, 0.2337], ["O", 0.1361, 0.88, 0.728], ["O", 0.901, 0.372, 0.8213], ["O", 0.7033, 0.8966, 0.6173], ["O", 0.3972, 0.1695, 0.3369], ["Ta", 0.9977, 0.4643, 0.403], ["O", 0.0599, 0.3557, 0.4435], ["Ga", 0.3259, 0.3294, 0.4864], ["O", 0.887, 0.4625, 0.3444], ["O", 0.6115, 0.3514, 0.2828], ["Ga", 0.8441, 0.0778, 0.5972], ["Ga", 0.724, 0.7338, 0.6528], ["Ga", 0.6393, 0.515, 0.2463], ["O", 0.3522, 0.9455, 0.6292], ["Ga", 0.4713, 0.6179, 0.7303], ["Ga", 0.9759, 0.7861, 0.4123], ["Ga", 0.509, 0.3771, 0.3388], ["O", 0.654, 0.1423, 0.3336], ["O", 0.8166, 0.0801, 0.8047], ["Ga", 0.7356, 0.1839, 0.835], ["O", 0.1693, 0.0379, 0.5607], ["Ga", 0.2942, 0.9942, 0.6895], ["O", 0.2929, 0.3517, 0.6354], ["Ga", 0.983, 0.188, 0.7675], ["O", 0.7112, 0.9625, 0.3983], ["O", 0.4252, 0.1487, 0.7242], ["O", 0.0071, 0.1199, 0.6284], ["Ta", 0.5352, 0.9185, 0.6197], ["O", 0.2435, 0.6182, 0.8636], ["Ga", 0.787, 0.288, 0.5631], ["Ga", 0.392, 0.2913, 0.6863], ["O", 0.5239, 0.325, 0.6375], ["Ga", 0.6996, 0.419, 0.6597], ["Ga", 0.9672, 0.6448, 0.5055], ["Ga", 0.2443, 0.0968, 0.3774], ["Ga", 0.4352, 0.5818, 0.321], ["O", 0.7615, 0.5955, 0.681], ["Ga", 0.2255, 0.9046, 0.5773], ["O", 0.5445, 0.9431, 0.6942], ["O", 0.0053, 0.8757, 0.8344], ["Ga", 0.4603, 0.1257, 0.7936], ["O", 0.5083, 0.3854, 0.5028], ["O", 0.133, 0.3268, 0.8081], ["O", 0.6938, 0.1347, 0.9009], ["O", 0.8301, 0.596, 0.2407], ["O", 0.1463, 0.4843, 0.5995], ["Ga", 0.8219, 0.2361, 0.6881], ["Ta", 0.6556, 0.3513, 0.4613], ["O", 0.4617, 0.7552, 0.7777], ["O", 0.2214, 0.6393, 0.3995], ["O", 0.8896, 0.6181, 0.7735], ["O", 0.7649, 0.5458, 0.494], ["O", 0.7484, 0.3387, 0.7154], ["O", 0.8315, 0.4278, 0.6116], ["H", 0.0982, 0.1638, 0.3271], ["H", 0.437, 0.9532, 0.2423], ["H", 0.4503, 0.5325, 0.2145], ["H", 0.0755, 0.209, 0.2325], ["H", 0.6537, 0.187, 0.916], ["H", 0.4749, 0.4814, 0.8687], ["H", 0.9529, 0.7797, 0.8213], ["H", 0.3123, 0.5878, 0.8711]]}, "definitions": "The barrier for holes is the channel's valence edge less the insulator's, and that for electrons is the insulator's conduction edge less the channel's. By our own rule, the glass's valence edge passes over one filled level for every 20 anions, which in oxides usually puts it 0.2 to 0.7 eV under the highest, and with nitrogen can put it further. Its conduction edge passes over up to as many empty levels that are spread over fewer than ten atoms.", "run_times": ["r²SCAN and HSE06 on the channel in our DFT code, 2 runs (3 to 12 atoms): 22 to 28 s each on 16 vCPUs (AMD EPYC, Intel Xeon).", "melt, quench and vibrations of the glass with PET-MAD, 6 runs (119 atoms): 1,304 to 4,100 s each on 4 vCPUs (AMD EPYC, Intel Xeon).", "r²SCAN relaxation of the glass in our DFT code, 6 runs (119 atoms): 457 to 924 s each on 16 vCPUs (AMD EPYC, Intel Xeon).", "levels of the glass in our DFT code, once with HSE06 and twice with dielectric-dependent PBE0, 6 runs (119 atoms): 410 to 1,255 s each on 16 vCPUs (AMD EPYC, Intel Xeon).", "melt and quench of the film with PET-MAD, 16 runs (136 atoms): 1,053 to 2,653 s each on 4 vCPUs (AMD EPYC, Intel Xeon).", "relaxation of the sheet on the film with PET-MAD and D3, 16 runs (172 atoms): 337 to 1,108 s each on 4 vCPUs (AMD EPYC, Intel Xeon).", "r²SCAN+rVV10 relaxation of the stack in our DFT code, 16 runs (172 atoms): 67 to 192 s each on 16 vCPUs (AMD EPYC, Intel Xeon)."]}